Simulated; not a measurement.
{"formula": "Li4PdP2S8", "space_group": "P-1", "property": "electric field gradients and quadrupole couplings", "method": {"name": "r²SCAN", "program": "dft", "known_error": "In our tests on 74 crystals, 83 quadrupole couplings of various elements lay typically 10% from the measured ones, and within 25% four times in five, though small ones can be far off."}, "notes": ["The gradients are for atoms at rest. Vzz is the tensor's principal value of largest size. A coupling is the size of eQVzz/h, for the isotope's tabulated quadrupole moment Q (Stone, IAEA, INDC(NDS)-0833, 2021). A site's number counts its element's sites in the structure's order.", "The remaining notes are on the crystal's structure and ground state.", "The gap in r²SCAN is typically 20 to 30% too narrow, by our tests."], "caution": "Some of these results are doubtful; see the notes after them.", "structure": {"cell": {"a": 6.914, "b": 6.657, "c": 6.867, "alpha": 87.32, "beta": 83.97, "gamma": 84.15}, "sites": [["Li", "2i", 0.1845, 0.4258, 0.133], ["Li", "2i", 0.3052, 0.8613, 0.5458], ["Pd", "1a", 0, 0, 0], ["P", "2i", 0.1875, 0.3019, 0.6895], ["S", "2i", 0.0938, 0.7939, 0.2685], ["S", "2i", 0.1741, 0.5898, 0.7769], ["S", "2i", 0.307, 0.1102, 0.9013], ["S", "2i", 0.3325, 0.2391, 0.4261]], "relaxed_in": "r²SCAN", "starting_structure": "a calculated one from the Open Quantum Materials Database"}, "values": {"sites": {"Li1": {"Vzz_1e21_V_per_m2": -0.052, "asymmetry": 0.81, "Vzz_axis": "at 89° to its shortest bond (to S)", "isotope": "7Li", "quadrupole_coupling_size_MHz": 0.05, "highest_NQR_line_MHz": 0.028}, "Li2": {"Vzz_1e21_V_per_m2": 0.137, "asymmetry": 0.45, "Vzz_axis": "at 75° to its shortest bond (to S)", "isotope": "7Li", "quadrupole_coupling_size_MHz": 0.133, "highest_NQR_line_MHz": 0.069}, "Pd": {"Vzz_1e21_V_per_m2": null}, "P": {"Vzz_1e21_V_per_m2": 2.55, "asymmetry": 0.36}, "S1": {"Vzz_1e21_V_per_m2": -16.0, "asymmetry": 0.92, "isotope": "33S", "quadrupole_coupling_size_MHz": 26.8, "highest_NQR_line_MHz": 15.2}, "S2": {"Vzz_1e21_V_per_m2": 19.2, "asymmetry": 0.03, "isotope": "33S", "quadrupole_coupling_size_MHz": 32.2, "highest_NQR_line_MHz": 16.1}, "S3": {"Vzz_1e21_V_per_m2": -14.7, "asymmetry": 1.0, "isotope": "33S", "quadrupole_coupling_size_MHz": 24.6, "highest_NQR_line_MHz": 14.2}, "S4": {"Vzz_1e21_V_per_m2": 18.4, "asymmetry": 0.1, "isotope": "33S", "quadrupole_coupling_size_MHz": 30.8, "highest_NQR_line_MHz": 15.4}}}, "ground_state": {"method": "r²SCAN", "program": "dft", "energy_above_hull_meV_per_atom": 24, "magnetic_order": "none"}, "notes_on_the_results": {"notes": ["In 10²¹ V/m², Vzz comes out as −12.4 (asymmetry 0.17) at Pd. That isn't given as a value, since it's what is left of large parts that cancel, on which our codes have disagreed.", "Where the asymmetry is near 1, Vzz's sign and axis say little."]}, "run_times": {"this_property": ["r²SCAN single point with electric field gradients (15 atoms, 128 k-points): 12 s on 16 vCPUs (Intel Xeon)."]}}